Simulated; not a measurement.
{"formula": "Rh5Sn3", "space_group": "Pbam", "property": "relaxed structure and formation energy", "method": {"name": "r²SCAN", "program": "dft", "known_error": "On alloys and other crystals with few anions or none in our tests, it missed measured formation enthalpies by 0.05 eV per atom and volumes by 1.5% on average. Its competing phases and elements may have used any of our builds. Put on one zero, their energies agreed within 0.13 meV per atom in nine of ten, but about one magnetic run in fifty ended in another state."}, "notes": ["A learned potential took the relaxation's first steps, and DFT finished it. No distortion of lower symmetry was looked for, except any that an order of spins or orbitals brings, so the crystal may be unstable against one.", "The values with spin–orbit coupling rest on a further run, with no atom moved. All the others leave it out.", "The hull is built from a list of measured and predicted phases of these elements, in the same method. Most of those were relaxed by a learned potential and then loosely by DFT, which in a few left the potential's cell as it was.", "In our tests the cohesive energies of 22 transition metals missed by 0.4 eV per atom on average, and a compound carries its elements' errors in proportion.", "The states at the Fermi level are averaged over about 0.1 eV.", "A label such as Rh1 counts that element's sites, in the structure's order.", "The formation energy is relative to fcc Rh and grey Sn.", "Our list of phases has no other structure of this formula, so none was compared.", "r²SCAN puts grey tin, the reference for Sn, about 0.1 eV per atom too far below white tin, the metal (against the real difference in Mehl et al., arXiv:2010.07168). So a metal's formation energy can be about 0.1 eV too high for each Sn atom, as our fit to measured intermetallics also finds, with a wide scatter. That changes its energy above the hull only where elemental Sn is a competing phase."], "values": {"formation_energy_eV_per_atom": -0.398, "energy_above_hull_meV_per_atom": 4, "cohesive_energy_eV_per_atom": 5.02, "band_gap_eV": 0.0, "states_at_fermi_level_per_eV_per_atom": 0.69, "unenhanced_sommerfeld_coefficient_mJ_per_K2_per_mol_of_atoms": 1.63, "density_g_per_cm3": 11.31, "volume_Å3_per_atom": 15.98, "magnetic_order": "none", "formation_energy_with_spin_orbit_eV_per_atom": -0.393, "band_gap_with_spin_orbit_eV": 0.0, "states_at_fermi_level_with_spin_orbit_per_eV_per_atom": 0.69, "dimensions_of_bonding": 3, "is_polar": false, "nearest_neighbours_Å": {"Rh–Sn": 2.61}, "neighbours": {"Rh1": "6 Sn (4 at 2.77 and 2 at 2.80 Å) and 6 Rh (2 at 2.90 and 4 at 2.97 Å) [cuboctahedron]", "Rh2": "5 Sn (1 at 2.66, 2 at 2.73 and 2 at 2.79 Å) and 7 Rh (2 at 2.81, 1 at 2.90 and 4 at 2.96 Å) [cuboctahedron]", "Rh3": "6 Sn at 2.61 to 3.00 Å and 7 Rh (4 at 2.96, 2 at 2.97 and 1 at 3.16 Å)", "Sn1": "8 Rh (4 at 2.61, 2 at 2.66 and 2 at 2.80 Å) [cube]", "Sn2": "10 Rh at 2.66 to 3.00 Å"}, "shortest_distances_of_other_pairs_Å": {"Sn–Sn": 3.25}, "lowest_mixture_of_other_formulas": [{"formula": "Rh2Sn", "space_group": "Pnma", "share_of_atoms": 0.75, "formation_energy_eV_per_atom": -0.373, "structure_is_from": "the Materials Project"}, {"formula": "RhSn", "space_group": "Pnma", "share_of_atoms": 0.25, "formation_energy_eV_per_atom": -0.488, "structure_is_by_analogy": true}], "energy_above_that_mixture_meV_per_atom": 4}, "structure": {"cell": {"a": 5.601, "b": 10.955, "c": 4.169}, "sites": [["Rh", "2a", 0, 0, 0], ["Rh", "4g", 0.087, 0.261, 0], ["Rh", "4h", 0.1872, 0.6076, 0.5], ["Sn", "2c", 0, 0.5, 0], ["Sn", "4h", 0.1567, 0.8544, 0.5]], "relaxed_in": "r²SCAN", "before_relaxation": {"source": "a calculated one, made by putting other elements into a structure from the Materials Project or the Crystallography Open Database and relaxing it with the learned potential PET-OMat", "space_group": "Pbam", "cell": {"a": 5.64, "b": 10.942, "c": 4.268}, "sites": [["Rh", "2a", 0, 0, 0], ["Rh", "4g", 0.1189, 0.2643, 0], ["Rh", "4h", 0.1774, 0.6082, 0.5], ["Sn", "2c", 0, 0.5, 0], ["Sn", "4h", 0.1434, 0.8549, 0.5]]}}, "notes_on_the_results": {"notes": ["The RhSn in the mixture lies 27 meV per atom below a measured form, which is in space group P2_13 (COD 1538742).", "No lower state came from starting with parallel or opposed spins. The first, coarse run had moments, which died in the relaxation."]}, "run_times": {"relaxation_and_ground_state": ["The learned potential PET-MAD, first guess at the structure, which DFT may not use (16 atoms): 22 s on 4 vCPUs (AMD EPYC).", "r²SCAN single point, 8 runs (16 atoms): from 17 s (140 k-points, light settings) to 2.1 min (378 k-points) on 4 vCPUs, summing to 6.4 min.", "r²SCAN single point, 4 runs (16 atoms, 140 k-points, spin-polarised, light settings): 15 to 28 s each on 16 vCPUs (Intel Xeon), summing to 79 s.", "r²SCAN relaxation (16 atoms, 168 k-points, spin-polarised, 8 steps): 4.5 min on 4 vCPUs (Intel Xeon Platinum 8488C).", "r²SCAN relaxation (16 atoms, 168 k-points, spin-polarised, 8 steps): 6 s on one H100 GPU.", "r²SCAN single point with band energies (16 atoms, 180 k-points, bands at 170 k-points): 3 s on one H100 GPU.", "r²SCAN single point with density of states (16 atoms, 105 k-points, 840-point k-mesh for the density of states): 33 s on 4 vCPUs (Intel Xeon Platinum 8488C).", "r²SCAN+SOC single point with density of states (16 atoms, 105 k-points, 840-point k-mesh for the density of states): 1.9 min on 16 vCPUs (Intel Xeon).", "Together these used 99 vCPU-minutes and 9 s of an H100."]}}